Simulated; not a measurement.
{"formula": "TeO2", "space_group": "P4_12_12", "property": "the electronic and static permittivities, Born charges and optical vibrations at Γ", "method": {"name": "the dielectric response, starting from the crystal as relaxed in RPBE", "program": "our DFT code", "run_in": "RPBE", "as_run": ["Our DFT code calculated the response to a field and the vibrations at Γ by perturbation theory in RPBE, for the relaxed crystal."], "by_quantity": ["birefringence: RPBE, of the electrons alone, at long wavelengths; in size", "refractive index: RPBE, of the electrons alone, at long wavelengths"], "in_general": "Perturbation theory gives the electronic permittivity and, except in most magnets, the Born charges. Where it can't take the ground state's functional, another stands in. Harmonic vibrations give the ions' part. Against measurements, r²SCAN's electronic permittivity was typically 5% off (HSE06's 2%), at worst 31% high or 66% low, and the top frequency 3%. Across 120 crystals, r²SCAN's static permittivity was typically 4% off below 20, and 21% above. Our DFT code gives the electrons' response and force constants. A repeat uses VASP. Our own scripts take slopes where runs give only forces or Berry phases, impose symmetry and sum rules, find the modes, and apply Gonze and Lee's formulas."}, "notes": ["Our DFT code calculated the response to a field and the vibrations at Γ by perturbation theory in RPBE, for the relaxed crystal."], "values": {"electronic_permittivity": 4.85, "static_permittivity": 23.8, "refractive_index": 2.202, "birefringence": 0.127, "lowest_optical_vibration_at_Γ_in_cm⁻¹": 44, "highest_vibration_at_Γ_without_the_longitudinal_shift_in_cm⁻¹": 737, "highest_vibration_at_Γ_with_the_longitudinal_shift_in_cm⁻¹": 744}, "structure": {"cell": {"a": 5.195, "c": 7.963}, "sites": [["Te", "4a", 0.0543, 0.0543, 0], ["O", "8b", 0.1501, 0.27, 0.182]], "relaxed_in": "RPBE", "starting_structure": "a measured one from the Crystallography Open Database"}, "notes_on_the_results": {"notes": ["Electronic permittivity ε∞, with the ions held: 4.66 in the plane of a and b and 5.22 along c, with a mean of 4.85. Well below the gap and above the vibrations, the mean gives a refractive index of 2.202, and the birefringence is 0.127, with the higher index for a field along c.", "Born charges in e, as means over directions: Te +4.47 (principal values +2.52, +4.29 and +6.58), O −2.23 (principal values −4.46, −1.34 and −0.90).", "Static permittivity, with the ions free and the cell held: 17.4 in the plane of a and b and 36.5 along c, with a mean of 23.8. Of the 18.9 that the ions add to the mean, 7.81 comes from the vibration at 58 cm⁻¹ (kinetic energy 82% Te and 18% O), 3.81 from that at 152 cm⁻¹ (50% O and 50% Te) and 1.53 from that at 179 cm⁻¹ (71% Te and 29% O). The polar vibrations' mean frequency, weighted by what each adds and taken over inverse squares, is 86 cm⁻¹.", "Optical vibrations at Γ, without the longitudinal shift, run from 44 to 737 cm⁻¹, and number 33. The lowest one's kinetic energy is 62% Te and 38% O, and the highest one's 94% O. With the field that a long polar wave brings, the highest frequency in any direction is 744 cm⁻¹."]}, "run_times": {"this_calculation": ["Our DFT code, RPBE DFPT Γ-point phonons, permittivity and Born charges with their ground state (12 atoms, 64 k-points, 64-point k-mesh for the field's response in a reduced basis): 3.9 min on 16 vCPUs (AMD EPYC)."]}}